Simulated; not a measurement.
{"formula": "KBaAsO4", "space_group": "Pnma", "property": "infrared spectrum", "method": {"name": "r²SCAN, from the harmonic vibrations at Γ and the Born charges", "program": "dft", "known_error": "In our tests of r²SCAN on 200 measured infrared and Raman lines of 41 crystals, half of the frequencies were within 1.6% and nine in ten within 7%, soft ones worst, but no intensity was compared with a measurement."}, "notes": ["By symmetry, the optical modes are 13Ag + 8B1g + 13B2g + 8B3g, seen in Raman spectra alone; 12B1u + 7B2u + 12B3u, seen in infrared spectra alone; and 8Au, seen in neither.", "Only a few kinds of bond are examined in naming a mode's motion, so it may also stretch others.", "The lines are at their harmonic, transverse frequencies, and a negative one is imaginary. Stability away from Γ wasn't calculated. Intensities are areas, averaged over directions and for a mole of the formula as it's written. A relative one has the largest as 100, and is null where symmetry forbids the line. Brackets give the direction of the field that is absorbed. Only the main shares of the kinetic energy are given.", "The remaining notes are on the crystal's structure and ground state.", "The gap in r²SCAN is typically 20 to 30% too narrow, by our tests."], "caution": "Some of these results are doubtful; see the notes after them.", "values": {"infrared_active_lines": 31, "strongest_line_cm-1": 804, "its_intensity_km_per_mol": 687, "total_intensity_km_per_mol": 3191, "highest_polar_longitudinal_frequency_cm-1": 871, "lines": [{"frequency_cm-1": -9, "symmetry": "Au", "relative_intensity": null, "raman_active": false, "kinetic_energy": "O 49%, Ba 33%"}, {"frequency_cm-1": 52, "symmetry": "Ag", "relative_intensity": null, "raman_active": true, "kinetic_energy": "Ba 45%, O 34%"}, {"frequency_cm-1": 53, "symmetry": "B1g", "relative_intensity": null, "raman_active": true, "kinetic_energy": "Ba 65%, O 19%, As 15%"}, {"frequency_cm-1": 55, "symmetry": "B3g", "relative_intensity": null, "raman_active": true, "kinetic_energy": "Ba 68%, O 26%"}, {"frequency_cm-1": 65, "symmetry": "B2u (∥ b)", "relative_intensity": 10, "raman_active": false, "kinetic_energy": "O 77%, Ba 17%", "motion": "turns AsO₄ groups"}, {"frequency_cm-1": 73, "symmetry": "B3g", "relative_intensity": null, "raman_active": true, "kinetic_energy": "O 81%", "motion": "turns AsO₄ groups"}, {"frequency_cm-1": 73, "symmetry": "B1u (∥ c)", "relative_intensity": 2, "raman_active": false, "kinetic_energy": "K 50%, As 25%, O 19%"}, {"frequency_cm-1": 80, "symmetry": "Au", "relative_intensity": null, "raman_active": false, "kinetic_energy": "Ba 42%, O 25%, K 17%"}, {"frequency_cm-1": 80, "symmetry": "Ag", "relative_intensity": null, "raman_active": true, "kinetic_energy": "Ba 71%, As 16%"}, {"frequency_cm-1": 82, "symmetry": "B2g", "relative_intensity": null, "raman_active": true, "kinetic_energy": "K 61%, Ba 23%"}, {"frequency_cm-1": 88, "symmetry": "B3u (∥ a)", "relative_intensity": 0, "raman_active": false, "kinetic_energy": "K 63%, Ba 36%"}, {"frequency_cm-1": 91, "symmetry": "B1g", "relative_intensity": null, "raman_active": true, "kinetic_energy": "K 38%, O 31%, Ba 18%"}, {"frequency_cm-1": 98, "symmetry": "Ag", "relative_intensity": null, "raman_active": true, "kinetic_energy": "K 84%"}, {"frequency_cm-1": 102, "symmetry": "B3u (∥ a)", "relative_intensity": 0, "raman_active": false, "kinetic_energy": "Ba 66%, K 28%"}, {"frequency_cm-1": 104, "symmetry": "B2u (∥ b)", "relative_intensity": 1, "raman_active": false, "kinetic_energy": "O 65%, K 19%", "motion": "turns AsO₄ groups"}, {"frequency_cm-1": 105, "symmetry": "B3g", "relative_intensity": null, "raman_active": true, "kinetic_energy": "O 34%, K 32%, As 29%"}, {"frequency_cm-1": 107, "symmetry": "B1u (∥ c)", "relative_intensity": 4, "raman_active": false, "kinetic_energy": "K 69%"}, {"frequency_cm-1": 109, "symmetry": "B2g", "relative_intensity": null, "raman_active": true, "kinetic_energy": "K 46%, Ba 28%, As 18%"}, {"frequency_cm-1": 110, "symmetry": "Ag", "relative_intensity": null, "raman_active": true, "kinetic_energy": "K 71%"}, {"frequency_cm-1": 115, "symmetry": "Au", "relative_intensity": null, "raman_active": false, "kinetic_energy": "O 50%, K 30%, Ba 19%"}, {"frequency_cm-1": 116, "symmetry": "B2g", "relative_intensity": null, "raman_active": true, "kinetic_energy": "K 45%, Ba 42%"}, {"frequency_cm-1": 118, "symmetry": "B3u (∥ a)", "relative_intensity": 0, "raman_active": false, "kinetic_energy": "K 55%, Ba 23%"}, {"frequency_cm-1": 118, "symmetry": "B1g", "relative_intensity": null, "raman_active": true, "kinetic_energy": "O 77%, K 20%", "motion": "turns AsO₄ groups"}, {"frequency_cm-1": 124, "symmetry": "Ag", "relative_intensity": null, "raman_active": true, "kinetic_energy": "O 31%, As 30%, Ba 30%", "motion": "shifts AsO₄ groups"}, {"frequency_cm-1": 125, "symmetry": "B2u (∥ b)", "relative_intensity": 15, "raman_active": false, "kinetic_energy": "K 68%, O 24%"}, {"frequency_cm-1": 128, "symmetry": "B2g", "relative_intensity": null, "raman_active": true, "kinetic_energy": "Ba 29%, As 28%, O 28%"}, {"frequency_cm-1": 129, "symmetry": "B1u (∥ c)", "relative_intensity": 15, "raman_active": false, "kinetic_energy": "K 43%, O 25%, As 17%"}, {"frequency_cm-1": 130, "symmetry": "Au", "relative_intensity": null, "raman_active": false, "kinetic_energy": "K 45%, O 45%"}, {"frequency_cm-1": 134, "symmetry": "B3g", "relative_intensity": null, "raman_active": true, "kinetic_energy": "K 56%, O 24%, As 20%"}, {"frequency_cm-1": 141, "symmetry": "B1g", "relative_intensity": null, "raman_active": true, "kinetic_energy": "K 36%, O 34%, As 21%"}, {"frequency_cm-1": 142, "symmetry": "B3u (∥ a)", "relative_intensity": 25, "raman_active": false, "kinetic_energy": "As 28%, O 28%, K 26%"}, {"frequency_cm-1": 143, "symmetry": "B1u (∥ c)", "relative_intensity": 10, "raman_active": false, "kinetic_energy": "O 70%, Ba 17%", "motion": "turns AsO₄ groups"}, {"frequency_cm-1": 147, "symmetry": "B2g", "relative_intensity": null, "raman_active": true, "kinetic_energy": "O 62%, As 22%"}, {"frequency_cm-1": 151, "symmetry": "Au", "relative_intensity": null, "raman_active": false, "kinetic_energy": "O 82%", "motion": "turns AsO₄ groups"}, {"frequency_cm-1": 152, "symmetry": "Ag", "relative_intensity": null, "raman_active": true, "kinetic_energy": "O 40%, K 21%, As 20%"}, {"frequency_cm-1": 152, "symmetry": "B2u (∥ b)", "relative_intensity": 9, "raman_active": false, "kinetic_energy": "O 66%, Ba 24%", "motion": "turns AsO₄ groups"}, {"frequency_cm-1": 153, "symmetry": "B1u (∥ c)", "relative_intensity": 0, "raman_active": false, "kinetic_energy": "Ba 80%"}, {"frequency_cm-1": 154, "symmetry": "Ag", "relative_intensity": null, "raman_active": true, "kinetic_energy": "O 64%, As 20%, Ba 15%"}, {"frequency_cm-1": 158, "symmetry": "B3g", "relative_intensity": null, "raman_active": true, "kinetic_energy": "O 83%", "motion": "turns AsO₄ groups"}, {"frequency_cm-1": 159, "symmetry": "B2g", "relative_intensity": null, "raman_active": true, "kinetic_energy": "O 40%, Ba 28%, K 20%"}, {"frequency_cm-1": 160, "symmetry": "B1u (∥ c)", "relative_intensity": 5, "raman_active": false, "kinetic_energy": "O 46%, Ba 29%, As 18%"}, {"frequency_cm-1": 164, "symmetry": "B3u (∥ a)", "relative_intensity": 2, "raman_active": false, "kinetic_energy": "As 43%, O 35%", "motion": "shifts AsO₄ groups"}, {"frequency_cm-1": 168, "symmetry": "B2g", "relative_intensity": null, "raman_active": true, "kinetic_energy": "Ba 39%, O 31%, As 27%"}, {"frequency_cm-1": 168, "symmetry": "B3u (∥ a)", "relative_intensity": 3, "raman_active": false, "kinetic_energy": "O 84%", "motion": "turns AsO₄ groups"}, {"frequency_cm-1": 170, "symmetry": "B1g", "relative_intensity": null, "raman_active": true, "kinetic_energy": "O 87%", "motion": "turns AsO₄ groups"}, {"frequency_cm-1": 302, "symmetry": "Au", "relative_intensity": null, "raman_active": false, "kinetic_energy": "O 100%", "motion": "bends AsO₄ groups"}, {"frequency_cm-1": 306, "symmetry": "B2u (∥ b)", "relative_intensity": 0, "raman_active": false, "kinetic_energy": "O 100%", "motion": "bends AsO₄ groups"}, {"frequency_cm-1": 314, "symmetry": "Ag", "relative_intensity": null, "raman_active": true, "kinetic_energy": "O 99%", "motion": "bends AsO₄ groups"}, {"frequency_cm-1": 318, "symmetry": "B1g", "relative_intensity": null, "raman_active": true, "kinetic_energy": "O 100%", "motion": "bends AsO₄ groups"}, {"frequency_cm-1": 321, "symmetry": "B3u (∥ a)", "relative_intensity": 0, "raman_active": false, "kinetic_energy": "O 99%", "motion": "bends AsO₄ groups"}, {"frequency_cm-1": 325, "symmetry": "B3g", "relative_intensity": null, "raman_active": true, "kinetic_energy": "O 100%", "motion": "bends AsO₄ groups"}, {"frequency_cm-1": 332, "symmetry": "B2g", "relative_intensity": null, "raman_active": true, "kinetic_energy": "O 99%", "motion": "bends AsO₄ groups"}, {"frequency_cm-1": 338, "symmetry": "B1u (∥ c)", "relative_intensity": 0, "raman_active": false, "kinetic_energy": "O 94%", "motion": "bends AsO₄ groups"}, {"frequency_cm-1": 374, "symmetry": "B1u (∥ c)", "relative_intensity": 25, "raman_active": false, "kinetic_energy": "O 70%, As 30%", "motion": "bends AsO₄ groups"}, {"frequency_cm-1": 375, "symmetry": "Au", "relative_intensity": null, "raman_active": false, "kinetic_energy": "O 69%, As 30%", "motion": "bends AsO₄ groups"}, {"frequency_cm-1": 375, "symmetry": "B2u (∥ b)", "relative_intensity": 26, "raman_active": false, "kinetic_energy": "O 67%, As 32%", "motion": "bends AsO₄ groups"}, {"frequency_cm-1": 384, "symmetry": "Ag", "relative_intensity": null, "raman_active": true, "kinetic_energy": "O 74%, As 25%", "motion": "bends AsO₄ groups"}, {"frequency_cm-1": 385, "symmetry": "B3u (∥ a)", "relative_intensity": 40, "raman_active": false, "kinetic_energy": "O 75%, As 25%", "motion": "bends AsO₄ groups"}, {"frequency_cm-1": 390, "symmetry": "B2g", "relative_intensity": null, "raman_active": true, "kinetic_energy": "O 75%, As 23%", "motion": "bends AsO₄ groups"}, {"frequency_cm-1": 390, "symmetry": "B3g", "relative_intensity": null, "raman_active": true, "kinetic_energy": "O 73%, As 26%", "motion": "bends AsO₄ groups"}, {"frequency_cm-1": 393, "symmetry": "B1g", "relative_intensity": null, "raman_active": true, "kinetic_energy": "O 72%, As 26%", "motion": "bends AsO₄ groups"}, {"frequency_cm-1": 405, "symmetry": "B1u (∥ c)", "relative_intensity": 4, "raman_active": false, "kinetic_energy": "O 81%, As 18%", "motion": "bends AsO₄ groups"}, {"frequency_cm-1": 408, "symmetry": "B3u (∥ a)", "relative_intensity": 1, "raman_active": false, "kinetic_energy": "O 83%, As 16%", "motion": "bends AsO₄ groups"}, {"frequency_cm-1": 412, "symmetry": "Ag", "relative_intensity": null, "raman_active": true, "kinetic_energy": "O 79%, As 20%", "motion": "bends AsO₄ groups"}, {"frequency_cm-1": 435, "symmetry": "B2g", "relative_intensity": null, "raman_active": true, "kinetic_energy": "O 85%", "motion": "bends AsO₄ groups"}, {"frequency_cm-1": 782, "symmetry": "Ag", "relative_intensity": null, "raman_active": true, "kinetic_energy": "O 81%, As 19%", "motion": "stretches As–O antisymmetrically"}, {"frequency_cm-1": 787, "symmetry": "B1u (∥ c)", "relative_intensity": 74, "raman_active": false, "kinetic_energy": "O 82%, As 18%", "motion": "stretches As–O antisymmetrically"}, {"frequency_cm-1": 793, "symmetry": "B2g", "relative_intensity": null, "raman_active": true, "kinetic_energy": "O 82%, As 18%", "motion": "stretches As–O antisymmetrically"}, {"frequency_cm-1": 801, "symmetry": "B3u (∥ a)", "relative_intensity": 67, "raman_active": false, "kinetic_energy": "O 81%, As 19%", "motion": "stretches As–O antisymmetrically"}, {"frequency_cm-1": 804, "symmetry": "B2u (∥ b)", "relative_intensity": 100, "raman_active": false, "kinetic_energy": "O 79%, As 21%", "motion": "stretches As–O antisymmetrically"}, {"frequency_cm-1": 805, "symmetry": "B1g", "relative_intensity": null, "raman_active": true, "kinetic_energy": "O 79%, As 21%", "motion": "stretches As–O antisymmetrically"}, {"frequency_cm-1": 807, "symmetry": "B3g", "relative_intensity": null, "raman_active": true, "kinetic_energy": "O 79%, As 21%", "motion": "stretches As–O antisymmetrically"}, {"frequency_cm-1": 807, "symmetry": "Au", "relative_intensity": null, "raman_active": false, "kinetic_energy": "O 80%, As 20%", "motion": "stretches As–O antisymmetrically"}, {"frequency_cm-1": 807, "symmetry": "Ag", "relative_intensity": null, "raman_active": true, "kinetic_energy": "O 83%, As 17%", "motion": "stretches As–O antisymmetrically"}, {"frequency_cm-1": 813, "symmetry": "B2g", "relative_intensity": null, "raman_active": true, "kinetic_energy": "O 90%", "motion": "stretches As–O"}, {"frequency_cm-1": 813, "symmetry": "B3u (∥ a)", "relative_intensity": 2, "raman_active": false, "kinetic_energy": "O 97%", "motion": "stretches As–O"}, {"frequency_cm-1": 815, "symmetry": "B1u (∥ c)", "relative_intensity": 4, "raman_active": false, "kinetic_energy": "O 81%, As 19%", "motion": "stretches As–O antisymmetrically"}, {"frequency_cm-1": 823, "symmetry": "B1u (∥ c)", "relative_intensity": 17, "raman_active": false, "kinetic_energy": "O 96%", "motion": "stretches As–O"}, {"frequency_cm-1": 826, "symmetry": "Ag", "relative_intensity": null, "raman_active": true, "kinetic_energy": "O 94%", "motion": "stretches As–O"}, {"frequency_cm-1": 840, "symmetry": "B2g", "relative_intensity": null, "raman_active": true, "kinetic_energy": "O 85%", "motion": "stretches As–O"}, {"frequency_cm-1": 858, "symmetry": "B3u (∥ a)", "relative_intensity": 1, "raman_active": false, "kinetic_energy": "O 82%, As 18%", "motion": "stretches As–O antisymmetrically"}]}, "structure": {"cell": {"a": 7.787, "b": 5.875, "c": 10.334}, "sites": [["K", "4c", 0.1635, 0.25, 0.0796], ["Ba", "4c", 0.4947, 0.25, 0.8021], ["As", "4c", 0.229, 0.25, 0.4184], ["O", "4c", 0.0116, 0.25, 0.4224], ["O", "4c", 0.3087, 0.25, 0.5716], ["O", "8d", 0.2022, 0.5131, 0.8413]], "relaxed_in": "r²SCAN", "starting_structure": "a calculated one from the Materials Project"}, "ground_state": {"method": "r²SCAN", "program": "dft", "energy_above_hull_meV_per_atom": 0, "magnetic_order": "none"}, "notes_on_the_results": {"notes": ["The Born charges, as means over directions and each element's atoms, are 1.21 for K, 2.74 for Ba, 3.17 for As and −1.78 for O. A line's dipole needn't follow from the mean Born charges, since their principal values run from −2.68 to −1.22 for O.", "The lowest vibration at Γ, at 9i cm⁻¹, is too near zero to tell whether the crystal would distort."]}, "run_times": {"this_property": ["r²SCAN DFPT Γ-point phonons, permittivity and Born charges with their ground state (28 atoms, 24 k-points, further k-points of its own for the field's response): 4.1 min on 4 vCPUs (Intel Xeon Platinum 8488C)."]}}